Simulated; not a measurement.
{"formula": "Hf2Rh3Ga", "space_group": "P-3m1", "property": "relaxed structure and formation energy", "method": {"name": "r²SCAN", "program": "dft", "known_error": "On alloys and other crystals with few anions or none in our tests, it missed measured formation enthalpies by 0.05 eV per atom and volumes by 1.5% on average. Its competing phases and elements may have used any of our builds. Put on one zero, their energies agreed within 0.13 meV per atom in nine of ten, but about one magnetic run in fifty ended in another state."}, "notes": ["A learned potential took the relaxation's first steps, and DFT finished it. No distortion of lower symmetry was looked for, except any that an order of spins or orbitals brings, so the crystal may be unstable against one.", "The values with spin–orbit coupling rest on a further run, with no atom moved. All the others leave it out.", "The hull is built from a list of measured and predicted phases of these elements, in the same method. Most of those were relaxed by a learned potential and then loosely by DFT, which in a few left the potential's cell as it was.", "In our tests the cohesive energies of 22 transition metals missed by 0.4 eV per atom on average, and a compound carries its elements' errors in proportion.", "The states at the Fermi level are averaged over about 0.1 eV.", "A label such as Hf1 counts that element's sites, in the structure's order.", "The formation energy is relative to hcp Hf, fcc Rh and α-Ga.", "Our list of phases has no other structure of this formula, so none was compared."], "structure": {"cell": {"a": 4.49, "c": 11.041}, "sites": [["Hf", "1a", 0, 0, 0], ["Hf", "1b", 0, 0, 0.5], ["Hf", "2d", "1/3", "2/3", 0.1802], ["Rh", "2c", 0, 0, 0.2514], ["Rh", "2d", "1/3", "2/3", 0.422], ["Rh", "2d", "1/3", "2/3", 0.9165], ["Ga", "2d", "1/3", "2/3", 0.6633]], "relaxed_in": "r²SCAN", "before_relaxation": {"source": "a calculated one from the Alexandria database", "space_group": "P-3m1", "cell": {"a": 4.519, "c": 11.11}, "sites": [["Hf", "1a", 0, 0, 0], ["Hf", "1b", 0, 0, 0.5], ["Hf", "2d", "1/3", "2/3", 0.1795], ["Rh", "2c", 0, 0, 0.2513], ["Rh", "2d", "1/3", "2/3", 0.4214], ["Rh", "2d", "1/3", "2/3", 0.9177], ["Ga", "2d", "1/3", "2/3", 0.6638]]}}, "values": {"formation_energy_eV_per_atom": -0.902, "energy_above_hull_meV_per_atom": 66, "cohesive_energy_eV_per_atom": 6.22, "band_gap_eV": 0.0, "states_at_fermi_level_per_eV_per_atom": 0.81, "unenhanced_sommerfeld_coefficient_mJ_per_K2_per_mol_of_atoms": 1.92, "density_g_per_cm3": 12.67, "volume_Å3_per_atom": 16.06, "magnetic_order": "none", "formation_energy_with_spin_orbit_eV_per_atom": -0.907, "band_gap_with_spin_orbit_eV": 0.0, "states_at_fermi_level_with_spin_orbit_per_eV_per_atom": 0.8, "dimensions_of_bonding": 3, "is_polar": false, "nearest_neighbours_Å": {"Rh–Ga": 2.66, "Hf–Rh": 2.67}, "neighbours": {"Hf1": "8 Rh (6 at 2.75 and 2 at 2.78 Å) and 6 Hf at 3.27 Å", "Hf2": "8 Rh (6 at 2.73 and 2 at 2.74 Å) and 6 Ga at 3.16 Å", "Hf3": "8 Rh at 2.67 to 2.91 Å, 3 Ga at 3.12 Å and 3 Hf at 3.27 Å", "Rh1": "5 Hf (3 at 2.71, 1 at 2.74 and 1 at 2.78 Å), 3 Ga at 2.76 Å and 6 Rh (3 at 3.19 and 3 at 3.20 Å)", "Rh2": "4 Ga (1 at 2.66 and 3 at 2.76 Å), 4 Hf (1 at 2.67 and 3 at 2.73 Å) and 6 Rh (3 at 3.11 and 3 at 3.20 Å)", "Rh3": "7 Hf (3 at 2.75, 3 at 2.80 and 1 at 2.91 Å), 1 Ga at 2.80 Å and 6 Rh (3 at 3.18 and 3 at 3.19 Å)", "Ga": "8 Rh (1 at 2.66, 6 at 2.76 and 1 at 2.80 Å) and 6 Hf (3 at 3.12 and 3 at 3.16 Å)"}, "lowest_mixture_of_other_formulas": [{"formula": "Rh2HfGa", "space_group": "I4/mmm", "share_of_atoms": 0.667, "formation_energy_eV_per_atom": -0.979, "structure_is_from": "OQMD"}, {"formula": "HfRh", "space_group": "Cmcm", "share_of_atoms": 0.333, "formation_energy_eV_per_atom": -0.946, "structure_is_by_analogy": true}], "energy_above_that_mixture_meV_per_atom": 66}, "notes_on_the_results": {"notes": ["No lower state came from starting with parallel or opposed spins."]}, "run_times": {"relaxation_and_ground_state": ["The learned potential PET-MAD, first guess at the structure, which DFT may not use (12 atoms): 10 s on 4 vCPUs (AMD EPYC).", "r²SCAN single point, 21 runs (12 atoms): from 15 s (243 k-points, light settings) to 88 s (243 k-points, spin-polarised, light settings) on 4 vCPUs (Intel Xeon), summing to 20 min.", "r²SCAN relaxation (12 atoms, 243 k-points, 5 steps): 6 s on 16 vCPUs (AMD EPYC).", "r²SCAN single point with band energies (12 atoms, 243 k-points, bands at 139 k-points): 9 s on 16 vCPUs (AMD EPYC).", "r²SCAN single point with density of states (12 atoms, 144 k-points, 1,152-point k-mesh for the density of states): 15 s on 16 vCPUs (Intel Xeon).", "r²SCAN+SOC single point with density of states (12 atoms, 144 k-points, 1,152-point k-mesh for the density of states): 25 s on 16 vCPUs (AMD EPYC).", "Together these used 94 vCPU-minutes."]}}